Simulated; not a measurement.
{"formula": "P3TeO9", "space_group": "Cc", "property": "spontaneous polarisation and its reversal", "method": {"name": "r²SCAN, by the Berry phase along a path from a relaxed non-polar structure, at 0 K", "program": "The DFT code, with our own scripts for that structure, the path, the branch and the barrier", "known_error": "In our tests on 22 ferroelectric phases, the polarisation at 0 K was typically 28% from the one measured at finite temperature and usually too high, by half or more in all five with barriers under 5 meV per atom. At worst it was 6.6 times the measured one in SrBi₂Ta₂O₉ and 3.5 times in Sn₂P₂S₆, or 1.9 and 2.3 times other published values, which we took up only after seeing those misses. No measurement tests the barrier or the field."}, "notes": ["The polarisation is the change from the reference, a non-polar structure halfway to the reversed crystal, on the one branch that the Berry phase follows over 7 points of a path from there to the crystal, which are interpolated and not relaxed. It is the charge that this route carries, and one that moves other atoms, or turns whole molecules, can give another size or the opposite sign.", "The components add as vectors along the cell's oblique axes, and so aren't projections.", "The reference was relaxed with its symmetry held, and is given with its own axes, origin and order of sites.", "The reference is the top of the path. Another route could be easier.", "The ideal field comes from the path's steepest slope of the energy against the polarisation, with the whole crystal turning over at once. Real crystals switch at far lower fields, by moving the walls between domains, if they don't break down first.", "Of six far references that were found, DFT was given only the one that a learned potential, PET-OMat, chose after relaxing each itself. No value here is the potential's.", "References were sought only in the crystal's primitive cell. An antipolar order that needs a larger cell wasn't tried, and could lie far lower, even below the crystal.", "The values leave out spin–orbit coupling.", "The remaining notes are on the crystal's structure and ground state.", "r²SCAN can choose the wrong magnetic order, or give one to a crystal that really has none."], "caution": "Some of these results are doubtful; see the notes after them.", "structure": {"cell": {"a": 13.209, "b": 7.238, "c": 9.783, "beta": 129.43}, "sites": [["P", "4a", 0, 0.0518, 0], ["P", "4a", 0.0911, 0.378, 0.9348], ["P", "4a", 0.215, 0.1208, 0.843], ["Te", "4a", 0.3636, 0.2386, 0.6698], ["O", "4a", 0.0844, 0.1053, 0.6413], ["O", "4a", 0.1018, 0.2086, 0.0566], ["O", "4a", 0.1516, 0.457, 0.5488], ["O", "4a", 0.1936, 0.3016, 0.9082], ["O", "4a", 0.2224, 0.0478, 0.4373], ["O", "4a", 0.3299, 0.1529, 0.8472], ["O", "4a", 0.3933, 0.384, 0.5025], ["O", "4a", 0.4506, 0.4743, 0.8238], ["O", "4a", 0.4564, 0.1198, 0.2629]], "relaxed_in": "r²SCAN", "starting_structure": "a calculated one from the Alexandria database"}, "values": {"spontaneous_polarisation_μC_per_cm2": 7.6, "switching_barrier_upper_bound_meV_per_atom": 42.7, "polar_well_depth_upper_bound_meV_per_atom": 42.7, "ideal_switching_field_upper_bound_MV_per_cm": 176, "its_components_along_the_axes_μC_per_cm2": {"a": 8.9, "c": 8.9}, "quanta_between_branches_μC_per_cm2": {"a": 58.6, "c": 43.4}, "shifts_along_the_polarisation_Å": {"P1": 0.12, "P2": 0.02, "P3": 0.0, "Te": 0.09, "O1": -0.2, "O2": 0.8, "O3": -0.37, "O4": 0.28, "O5": -0.2, "O6": 0.06, "O7": 0.13, "O8": -0.26, "O9": -0.25}, "reference_band_gap_eV": 1.22, "reference_energy_above_the_crystal_meV_per_atom": 42.7, "reference_structure": {"space_group": "C2/c", "cell": {"a": 12.996, "b": 7.595, "c": 9.75, "beta": 125.36}, "sites": [["P", "4e", 0, 0.38, 0.25], ["P", "8f", 0.1149, 0.0666, 0.1766], ["Te", "4c", 0.25, 0.25, 0], ["O", "4a", 0, 0, 0], ["O", "8f", 0.0725, 0.2464, 0.2013], ["O", "8f", 0.0971, 0.4694, 0.4079], ["O", "8f", 0.1329, 0.0639, 0.8045], ["O", "8f", 0.2266, 0.0923, 0.1697]]}}, "ground_state": {"method": "r²SCAN", "program": "dft", "energy_above_hull_meV_per_atom": 69, "magnetic_order": "ferromagnetic", "kind_of_order_is_decided_in_this_method": false}, "notes_on_the_results": {"notes": ["The shifts of the crystal's sites run from the reference to the crystal, and are measured from the mean of the O atoms. The largest shift in any direction is 0.88 Å, of O.", "The path has a gap at every point that was calculated.", "Another reference, in space group C2/c, lies 108 meV per atom above the crystal. It gives no polarisation, since the electrons' state and its Berry phase couldn't be followed smoothly to it.", "The search went on to far references, which take a large shear, or a shift of over 1.2 Å for some atom or 0.56 Å as a root mean square. Their paths' values are printed only for comparison, since a real crystal may well not switch by so long a route.", "A far one, in space group C2/c, lies 82.2 meV per atom above the crystal. Its unrelaxed path's barrier is 327 meV per atom, and it carries 40.7 μC/cm².", "The remaining notes are on the crystal's structure and ground state.", "The magnetic order is undecided, since the lowest states are too close to rank with confidence.", "Where a spin is spread over several atoms, as here, the gap in r²SCAN was typically about half of HSE06's in our tests."]}, "run_times": {"this_property": ["r²SCAN relaxation, 8 runs (26 atoms, spin-polarised): from 11 s (3×3×3 k-mesh, 2 steps) to 59 s (36 k-points, 17 steps) on 16 vCPUs, summing to 3.4 min.", "r²SCAN single point, 4 runs (26 atoms, spin-polarised): from 14 s (120 k-points) to 22 s (96 k-points) on 16 vCPUs, summing to 73 s.", "r²SCAN single point with band energies, 7 runs (26 atoms, spin-polarised): from 13 s (100 k-points, bands at 10 k-points) to 40 s (120 k-points, bands at 107 k-points) on 16 vCPUs (AMD EPYC), summing to 2.6 min.", "r²SCAN single point with Berry-phase polarisation, 29 runs (26 atoms, 4×4×4 k-mesh, spin-polarised): 11 to 34 s each on 16 vCPUs, summing to 8.6 min.", "The learned potential PET-OMat, screening of polarisation-switching paths (26 atoms, 6 paths): 47 s on 4 vCPUs (Intel Xeon).", "Together these used 4.3 vCPU-hours."]}}